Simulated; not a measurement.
{"reaction": "Rh(acac)3 + H2 → RhH(acac)2 + Hacac", "what": "Exchange of acac in tris(acetylacetonato)rhodium with H2, in the gas", "ligands": {"acac": "acetylacetonato"}, "about": "Each species is calculated as one uncharged molecule in vacuum, in its lowest form found, whatever its form in a real solid, liquid or vapour. Molecules are chosen to fill series, and some have never been made.", "series": ["Exchange of acac in M(acac)3 with H2, in the gas", "Exchange of X in RhX3 with H2, in the gas", "Exchange of acac in Rh(acac)3 with a co-reactant, in the gas"], "method": {"program": "The DFT code, in Gaussian basis sets, with all electrons and scalar relativity (X2C).", "structures": "Shapes, conformers and spins were searched with the learned potential OrbMol-v2. The lowest few of each spin were then relaxed in PBE0-D3(BJ), which also gave the harmonic vibrations. That used x2c-TZVPPall on C and H, and the energies' basis on other atoms.", "energies": "Single points on those structures, each with a search for lower electronic states, in x2c-TZVPPall (quadruple zeta from K on) with added diffuse functions, and with no counterpoise correction. Open shells are unrestricted, and so is a singlet where that lowers it. Each species has the spin that is lowest in ωB97M-V, which is the main method. ωB97M(2) is a double hybrid. Its second-order term can fail badly for a partly filled d shell, above all in the first row.", "thermal_terms": "An ideal gas at 1 bar, of rigid rotors with PBE0-D3(BJ)'s unscaled harmonic vibrations. The entropy of modes under about 100 cm⁻¹ is damped by Grimme's formula. Only one conformer counts, so entropies and free energies of floppy molecules are rough. All the methods share these terms, and the spin–orbit shift.", "charges_and_bond_orders": "Intrinsic charges and spin populations come from the DFT code's own form of intrinsic atomic orbitals, and bond orders are Wiberg–Mayer indices in similar orbitals.", "spin_orbit_coupling": "Its shift is that of self-consistent two-component PBE0, in a triple-zeta basis with spin–orbit core potentials on heavy atoms. A light degenerate radical has its first-order lowering instead, and a free F, Cl or Br atom has its hydride's shift plus that lowering (an atom's from the DFT code's built-in PBE atom)."}, "check_against_measurements": "This reaction counts as unchecked, as the check had too few cases like it. On 30 measured exchange enthalpies (nearly all the mean, per ligand, of replacing all of a centre's halides, methyls or hydrides with HF or water), ωB97M-V is off by a mean of 5 kJ/mol (11%), and passes the marks that were set beforehand.", "check_of_the_search": "Of 139 random reactions that were searched again, with 2.5 times the effort and other random starts, 0 of 263 species and 2 of 32 saddles came out over 4 kJ/mol lower. The largest fall in a barrier was 41 kJ/mol (13%). The reaction enthalpies moved by a mean of 0.1 kJ/mol (0.04%). That leaves out 1 whose repeat hadn't ended.", "products_less_reactants": {"enthalpy_at_298_K_kJ_per_mol": {"ωB97M-V": 58.9, "PBE0-D3(BJ)": 49.3, "r²SCAN-D4": 78.8, "ωB97M(2)": 76.1}, "agreement": "The 4 values agree on its sign. They span 30 kJ/mol, or 50% of ωB97M-V's.", "its_parts_kJ_per_mol": {"ωB97M-V electronic energy": 47.6, "spin–orbit shift": 0.4, "PBE0-D3(BJ) zero-point energy": 17.4, "heating to 298 K": -6.6}, "PBE0-D3(BJ)_entropy_at_298_K_J_per_mol_K": 100, "ωB97M-V_Gibbs_energy_at_1_bar_kJ_per_mol": {"298 K": 29, "500 K": 7, "700 K": -14}, "D3(BJ)_dispersion's_part_of_PBE0's_value_kJ_per_mol": 21.7}, "barrier": {"path": "One step, in the reactant's spin, in which one molecule of the co-reactant binds to the centre, and passes a hydrogen to the leaving ligand's donor atom. No other mechanism was searched, and one may be faster. Oxidative addition followed by reductive elimination, a common path on a centre with d electrons to spare, wasn't searched.", "search": "It's the lowest found in 32 tries with the learned potential OrbMol-v2, refined in PBE0-D3(BJ). Only the potential's own saddle, which lies close by, was followed downhill to both sides.", "check_against_measurements": "This kind of step is unchecked, as the check had no such case. A check on 9 measured activation energies (of β-hydride elimination from alkyls of B, Al and Ga, and of the decay of SiH4, Si2H6 and GeH4) missed its marks, as only 5 gave a saddle in PBE0. With ωB97M-V added for such saddles, 9 of the same cases give one, and ωB97M-V is off by a mean of 10 kJ/mol (6.3%), and most on Si2H6, whose saddle lies under its products. Its changes between like molecules are 83% off, and too few are clear for a verdict.", "from_the_separate_reactants_to_the_saddle_without_tunnelling": {"enthalpy_at_298_K_kJ_per_mol": {"ωB97M-V": 157.9, "PBE0-D3(BJ)": 158.5, "r²SCAN-D4": 160.8, "ωB97M(2)": 166.5}, "agreement": "The 4 values agree on its sign. They span 9 kJ/mol, or 5% of ωB97M-V's.", "its_parts_kJ_per_mol": {"ωB97M-V electronic energy": 156.0, "spin–orbit shift": -0.5, "PBE0-D3(BJ) zero-point energy": 6.8, "heating to 298 K": -4.4}, "PBE0-D3(BJ)_entropy_at_298_K_J_per_mol_K": -88, "ωB97M-V_Gibbs_energy_at_1_bar_kJ_per_mol": {"298 K": 184, "500 K": 203, "700 K": 221}, "D3(BJ)_dispersion's_part_of_PBE0's_value_kJ_per_mol": -6.9}, "saddle_in_PBE0-D3(BJ)": {"imaginary_wavenumber_cm⁻¹": 358, "breaking": [{"bond": "H–H", "length_Å": 0.76, "order": 0.88}, {"bond": "Rh–O", "length_Å": 2.796, "order": 0.07}], "forming": [{"bond": "O–H", "length_Å": 1.906, "order": 0.03}, {"bond": "Rh–H", "length_Å": 2.228, "order": 0.06}], "moving_hydrogen's_intrinsic_charge_e": 0.04, "centre's_intrinsic_charge_e": 1.24, "atoms_Å": "Rh 0.000 0.000 0.000; C 1.072 -1.262 3.917; C 1.088 -1.151 2.422; O 0.237 -0.335 1.956; C 1.995 -1.914 1.691; C 2.125 -1.928 0.297; C 3.178 -2.790 -0.331; O 1.444 -1.262 -0.529; H 0.076 -1.566 4.244; H 1.269 -0.280 4.351; H 1.808 -1.974 4.285; H 2.660 -2.555 2.250; H 2.735 -3.368 -1.142; H 3.940 -2.144 -0.771; H 3.649 -3.457 0.388; C -3.130 -2.754 -0.120; C -2.424 -1.444 0.044; O -1.160 -1.546 -0.075; C -3.158 -0.294 0.297; C -2.640 0.994 0.488; C -3.581 2.127 0.762; O -1.424 1.315 0.452; H -4.198 -2.664 0.062; H -2.966 -3.122 -1.135; H -2.701 -3.487 0.565; H -4.230 -0.407 0.362; H -3.255 2.658 1.658; H -3.531 2.833 -0.069; H -4.608 1.791 0.887; C 3.735 1.145 -2.961; C 2.331 0.977 -2.426; O 2.100 1.341 -1.269; C 1.369 0.411 -3.307; C 0.041 0.185 -3.017; C -0.884 -0.222 -4.132; O -0.571 0.294 -1.897; H 3.758 1.277 -4.042; H 4.304 0.242 -2.722; H 4.217 1.987 -2.466; H 1.681 0.219 -4.324; H -0.384 -0.242 -5.099; H -1.296 -1.210 -3.915; H -1.722 0.476 -4.174; H 0.931 1.720 1.068; H 1.352 1.748 0.436"}}, "rates": {"method": "Transition-state theory for this one path, with no tunnelling or recrossing, for a free precursor molecule in 100 Pa of the co-reactant. It's capped where the step or its reverse would outrun the collisions of hard spheres 5 Å across. Oxidative addition followed by reductive elimination, a common path on a centre with d electrons to spare, wasn't searched. It's the forward rate alone, in the high-pressure limit, so a small molecule at a reactor's pressure can be far slower, and a surface far faster. The rates aren't checked against measurements, and an error of 10 kJ/mol changes one 8-fold at 300 °C. The methods share their entropies, whose error can be tenfold too, and isn't in the spread.", "200 °C": {"log10_of_the_rate_per_s": {"ωB97M-V": -12.1, "PBE0-D3(BJ)": -12.2, "r²SCAN-D4": -12.4, "ωB97M(2)": -13.0}, "spread_across_methods_in_powers_of_ten": 0.9, "in_ωB97M-V": {"set_by": "the saddle", "ΔH_kJ_per_mol": 158, "log10_of_the_prefactor_of_exp(−ΔH/RT)_per_s": 5.3}}, "300 °C": {"log10_of_the_rate_per_s": {"ωB97M-V": -9.0, "PBE0-D3(BJ)": -9.0, "r²SCAN-D4": -9.3, "ωB97M(2)": -9.8}, "spread_across_methods_in_powers_of_ten": 0.8, "in_ωB97M-V": {"set_by": "the saddle", "ΔH_kJ_per_mol": 158, "log10_of_the_prefactor_of_exp(−ΔH/RT)_per_s": 5.4}}, "400 °C": {"log10_of_the_rate_per_s": {"ωB97M-V": -6.8, "PBE0-D3(BJ)": -6.9, "r²SCAN-D4": -7.0, "ωB97M(2)": -7.5}, "spread_across_methods_in_powers_of_ten": 0.7, "in_ωB97M-V": {"set_by": "the saddle", "ΔH_kJ_per_mol": 158, "log10_of_the_prefactor_of_exp(−ΔH/RT)_per_s": 5.4}}}, "species": [{"species": "Rh(acac)3", "name": "tris(acetylacetonato)rhodium", "formula": "C15H21O6Rh", "spin": "singlet", "spins_tried": ["singlet", "triplet", "quintet"], "starts_relaxed": {"by the learned potential": 46, "by DFT, until clearly higher": 6}, "in_PBE0-D3(BJ)": {"bonds_to_the_centre": [{"ligand": "acac", "count": 3, "binds": "by 2 of its 2 possible donor atoms", "distances_Å": {"Rh–O": [1.991, 1.992]}, "sum_of_those_bonds'_orders": 0.84, "ligand's_intrinsic_charge_e": -0.41}], "angles_degrees": {"O–Rh–O": [88, 89, 95, 176]}, "centre's_charge_e": {"intrinsic": 1.23, "Bader": 1.53}, "dipole_moment_D": 0.01, "highest_filled_level_eV": -6.1, "orbital_gap_eV": 5.16, "zero_point_energy_kJ_per_mol": 897.9, "entropy_at_298_K_J_per_mol_K": 684, "strongest_harmonic_infrared_bands_[cm⁻¹,km/mol]": [[1454, 325], [1474, 160], [1510, 230], [1573, 899], [1645, 1541]], "atoms_Å": "Rh 0.000 0.000 0.000; C 1.445 -0.501 3.955; C 1.248 -0.728 2.485; O 0.432 0.071 1.943; C 1.953 -1.757 1.857; C 1.897 -2.100 0.504; C 2.725 -3.248 0.008; O 1.201 -1.539 -0.390; H 0.478 -0.538 4.457; H 1.851 0.501 4.108; H 2.116 -1.233 4.400; H 2.609 -2.347 2.480; H 2.062 -4.016 -0.396; H 3.359 -2.906 -0.811; H 3.343 -3.681 0.791; C -3.554 -2.109 0.947; C -2.617 -0.965 0.696; O -1.441 -1.316 0.396; C -3.097 0.343 0.805; C -2.369 1.517 0.596; C -3.054 2.839 0.770; O -1.151 1.603 0.271; H -4.545 -1.774 1.246; H -3.633 -2.709 0.039; H -3.136 -2.751 1.724; H -4.136 0.458 1.077; H -2.564 3.390 1.576; H -2.937 3.428 -0.141; H -4.112 2.730 1.000; C 2.994 2.612 -1.480; C 1.814 1.686 -1.459; O 1.529 1.237 -0.313; C 1.148 1.409 -2.656; C 0.033 0.583 -2.815; C -0.545 0.395 -4.186; O -0.570 -0.056 -1.907; H 3.238 2.949 -2.485; H 3.857 2.104 -1.045; H 2.778 3.477 -0.850; H 1.534 1.882 -3.547; H -0.031 0.991 -4.936; H -0.482 -0.660 -4.456; H -1.603 0.662 -4.169"}}, {"species": "H2", "name": "hydrogen", "formula": "H2", "smiles": "[H][H]", "spin": "singlet"}, {"species": "RhH(acac)2", "name": "bis(acetylacetonato)hydridorhodium", "formula": "C10H15O4Rh", "spin": "singlet", "spins_tried": ["singlet", "triplet", "quintet"], "starts_relaxed": {"by the learned potential": 46, "by DFT, until clearly higher": 4}, "in_PBE0-D3(BJ)": {"bonds_to_the_centre": [{"ligand": "H", "count": 1, "distances_Å": {"Rh–H": 1.49}, "bond_order": 0.89, "relaxed_force_constant_N_per_m": 325, "ligand's_intrinsic_charge_e": 0.03}, {"ligand": "acac", "count": 2, "binds": "by 2 of its 2 possible donor atoms", "distances_Å": {"Rh–O": [1.99, 1.99]}, "sum_of_those_bonds'_orders": 0.82, "ligand's_intrinsic_charge_e": -0.45}], "angles_degrees": {"H–Rh–O": [91], "O–Rh–O": [86, 94, 177]}, "centre's_charge_e": {"intrinsic": 0.86, "Bader": 1.08}, "dipole_moment_D": 0.3, "highest_filled_level_eV": -6.0, "orbital_gap_eV": 4.85, "zero_point_energy_kJ_per_mol": 618.9, "entropy_at_298_K_J_per_mol_K": 547, "strongest_harmonic_infrared_bands_[cm⁻¹,km/mol]": [[1450, 310], [1473, 135], [1504, 189], [1574, 686], [1632, 1033]], "atoms_Å": "Rh 0.000 0.000 0.000; H 0.231 1.363 -0.555; C -3.570 -0.297 -2.286; C -2.658 0.007 -1.135; O -1.453 -0.339 -1.315; C -3.181 0.617 0.008; C -2.476 0.915 1.177; C -3.206 1.515 2.341; O -1.241 0.720 1.378; H -3.219 0.239 -3.170; H -4.602 -0.020 -2.081; H -3.518 -1.363 -2.514; H -4.235 0.852 -0.001; H -2.743 2.468 2.601; H -4.262 1.670 2.131; H -3.101 0.859 3.207; C 3.211 -1.483 -2.354; C 2.480 -0.889 -1.188; O 1.226 -0.806 -1.343; C 3.202 -0.496 -0.057; C 2.663 0.021 1.124; C 3.578 0.343 2.267; O 1.439 0.254 1.350; H 3.034 -0.866 -3.237; H 2.805 -2.473 -2.567; H 4.282 -1.560 -2.176; H 4.273 -0.633 -0.088; H 3.515 1.412 2.483; H 4.612 0.078 2.057; H 3.239 -0.185 3.159"}}, {"species": "Hacac", "name": "acetylacetone (enol)", "formula": "C5H8O2", "smiles": "CC(=O)/C=C(/C)O", "spin": "singlet"}], "run_times": ["search over shapes, conformers and spins, with the learned potential OrbMol-v2, 4 runs (2 to 43 atoms): 10 to 531 s each on 4 vCPUs (AMD EPYC).", "PBE0-D3(BJ) relaxations and vibrations, in the DFT code (43 atoms): 976 s on 32 vCPUs (AMD EPYC).", "single points in four functionals, with PBE0's charges and bond orders, in the DFT code, 2 runs (43 to 45 atoms): 445 to 503 s each on 32 vCPUs (AMD EPYC).", "PBE0-D3(BJ) relaxations and vibrations, in the DFT code, 2 runs (2 to 15 atoms): 3 to 47 s each on 4 vCPUs (AMD EPYC).", "single points in four functionals, with PBE0's charges and bond orders, in the DFT code, 2 runs (2 to 15 atoms): 10 to 66 s each on 4 vCPUs (AMD EPYC).", "PBE0-D3(BJ) relaxations and vibrations, in the DFT code (30 atoms): 513 s on 16 vCPUs (AMD EPYC).", "single points in four functionals, with PBE0's charges and bond orders, in the DFT code (30 atoms): 366 s on 16 vCPUs (AMD EPYC).", "PBE0 single points without and with spin–orbit coupling, in the DFT code, 3 runs (30 to 45 atoms): 25 to 72 s each on 16 vCPUs (AMD EPYC).", "PBE0 single points without and with spin–orbit coupling, in the DFT code, 2 runs (2 to 15 atoms): 3 to 7 s each on 4 vCPUs (AMD EPYC).", "search for the saddle point, with the learned potential OrbMol-v2 (45 atoms): 1,566 s on 4 vCPUs (AMD EPYC).", "PBE0-D3(BJ) saddle search and vibrations, in the DFT code (45 atoms): 535 s on 32 vCPUs (AMD EPYC)."]}